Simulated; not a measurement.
{"formula": "Sm3TaO7", "space_group": "Cmcm", "property": "electronic permittivity and Born charges", "method": {"name": "HSE06 perturbation theory, with the ions held, on the structure from r²SCAN", "program": "our DFT code", "known_error": "In our tests of HSE06 on 19 crystals without moments, the electronic permittivity was typically 2% from the measured one, and at worst 35% too low, but no tested crystal had 4f in the core."}, "notes": ["The indices and the reflectance, at normal incidence, hold well below the gap and above the vibrations, and the polarisability is by Clausius and Mossotti's relation. A single permittivity is a mean over directions, and the single index and the reflectance follow from the mean electronic permittivity. The principal indices are listed lowest first, and the birefringence is their spread.", "Tensors have x along a and y in the plane of a and b, and a Born tensor is that of the atom at its site's listed position, with a row for each direction of the field. An element's sites are numbered in the structure's order.", "The values leave out spin–orbit coupling.", "The remaining notes are on the crystal's structure and ground state.", "A measured crystal that otherwise matches it is reported with a distortion to a lower symmetry, which the calculated one lacks.", "Sm is calculated as trivalent, with its 4f electrons held in the core, so their moment and levels are left out. Its PAW file is pslibrary's, regenerated with an added f projector that was set by agreement with VASP.", "Sm's empty 4f level may really lie below the conduction band, and narrow the gap.", "The gap in r²SCAN is usually too narrow, unless a real 4f level lies inside it.", "With spin–orbit coupling a gap in r²SCAN is usually too narrow, so it needn't be nearer the real one than the gap without.", "The ground state's values with spin–orbit coupling are our DFT code's without it, plus the changes that VASP finds in r²SCAN, since our DFT code can't add it with our PAW files that hold 4f electrons in the core."], "caution": "Some of these results are doubtful; see the notes after them.", "structure": {"cell": {"a": 7.55, "b": 10.714, "c": 7.607}, "sites": [["Sm", "4a", 0, 0, 0], ["Sm", "8g", 0.2325, 0.2681, 0.25], ["Ta", "4b", 0, 0.5, 0], ["O", "4c", 0, 0.1355, 0.25], ["O", "4c", 0, 0.4393, 0.25], ["O", "4c", 0, 0.8705, 0.25], ["O", "16h", 0.1932, 0.3771, 0.5305]], "relaxed_in": "r²SCAN", "starting_structure": "a calculated one from the Materials Project"}, "values": {"electronic_permittivity": 4.11, "refractive_index": 2.03, "principal_refractive_indices": [2.005, 2.035, 2.041], "birefringence": 0.036, "reflectance_below_the_gap": 0.115, "electronic_polarisability_Å3_per_formula_unit": 18.7, "electronic_permittivity_tensor": [[4.17, 0, 0], [0, 4.14, 0], [0, 0, 4.02]], "born_charges_e": [{"site": "Sm1", "mean": 4.02, "tensor": [[3.98, 0, 0], [0, 3.61, 0.08], [0, 0.03, 4.48]]}, {"site": "Sm2", "mean": 4.05, "tensor": [[3.91, 0.03, 0], [0.28, 4.4, 0], [0, 0, 3.85]]}, {"site": "Ta", "mean": 6.79, "tensor": [[7.3, 0, 0], [0, 6.63, -0.47], [0, -1.07, 6.44]]}, {"site": "O1", "mean": -2.73, "tensor": [[-2.86, 0, 0], [0, -2.88, 0], [0, 0, -2.46]]}, {"site": "O2", "mean": -2.76, "tensor": [[-1.6, 0, 0], [0, -2.05, 0], [0, 0, -4.63]]}, {"site": "O3", "mean": -2.7, "tensor": [[-2.98, 0, 0], [0, -2.52, 0], [0, 0, -2.59]]}, {"site": "O4", "mean": -2.68, "tensor": [[-2.91, 1.1, -0.16], [1.09, -2.9, 0.19], [-0.26, 0.29, -2.23]]}]}, "ground_state": {"method": "r²SCAN", "program": "our DFT code", "energy_above_hull_meV_per_atom": 0, "magnetic_order_without_4f_moments": "none"}, "notes_on_the_results": {"notes": ["The field's first k-mesh was too coarse, so HSE06's response is from a finer one.", "The structure's stability wasn't tested in HSE06. In r²SCAN a vibration at Γ is imaginary, at 56i cm⁻¹.", "The remaining notes are on the crystal's structure and ground state.", "The ground state's band edges weren't searched for again with spin–orbit coupling, so its gap with that may be too wide."]}, "run_times": {"this_property": ["Our DFT code, HSE06 single point (22 atoms, 8 k-points): 34 s on 16 vCPUs (AMD EPYC).", "Our DFT code, HSE06 DFPT permittivity and Born charges with their ground state (22 atoms, 8 k-points): 6.4 min on 16 vCPUs (AMD EPYC).", "Our DFT code, HSE06 DFPT permittivity and Born charges with their ground state (22 atoms, 45 k-points): 18 min on 32 vCPUs (Intel Xeon).", "Our DFT code, r²SCAN DFPT permittivity and Born charges with their ground state (22 atoms, 8 k-points): 94 s on 4 vCPUs (AMD EPYC).", "Our DFT code, r²SCAN DFPT permittivity and Born charges with their ground state (22 atoms, 36 k-points, 144-point k-mesh for the field's response in a reduced basis): 1.9 min on 16 vCPUs (AMD EPYC).", "Together these used 12 vCPU-hours."]}}